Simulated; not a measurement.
{"series": "Mo(CH2CHCH2)Cp(CO)2* → MoCp(CO)2* + CH2CHCH2* (Cp is cyclopentadienyl, C5H5) on Mo(110)", "what_changes": "the layer that covers the face", "about": "These values are gathered from the members' own records, and the series may have further members that aren't given here. A pair of members is compared in the methods that have both. The methods disagree on it if two put it in opposite orders, each by more than any stated margin, and it's otherwise too close to tell if one is within that margin. Signs are counted likewise. A percentage is null where the mean size is within the margin. Agreement between methods doesn't show that they're right.", "quantities": [{"quantity": "the top above the free molecule, in eV", "methods_and_checks": ["Plane-wave PAW DFT. rev-vdW-DF2 made the structures and vibrations, from starts that learned potentials proposed, and r²SCAN+rVV10, optB88-vdW and RPBE are single points on those structures. optB88-vdW is close kin to rev-vdW-DF2, so their agreement shows little. RPBE has no dispersion, so it binds large fragments too weakly, to the slab and to each other. A star marks what is adsorbed. Energies are electronic, with no zero-point energy unless they say so. PET-MAD ran with D3 dispersion. A covered cell keeps its whole layer, and no barrier to getting through that is counted. Against 15 barriers of small molecules on Ru, Rh, Ir and NiAl, derived from measurements (three are those of functionals that match molecular beams, one of them RPBE), the mean absolute error was 0.41 eV (46% of the mean size) in rev-vdW-DF2, 0.50 (55%) in r²SCAN+rVV10, 0.35 (39%) in optB88-vdW and 0.16 (18%) in RPBE. On average rev-vdW-DF2 put the 7 from the gas 0.56 eV (77%) too low, the 5 splittings on the surface 0.29 eV (31%) too low and the 3 recombinations 0.28 eV (22%) too high. In rev-vdW-DF2, 29 differences between them of over 0.2 eV (0.87 on average) were 58% off, and 86% had the right sign. So rev-vdW-DF2 missed our pass mark (0.2 eV and 25%, with differences under 50% off and 85% right in sign). RPBE met it. Trends between faces are barely tested. No measured case had a halogen, a precursor or a large ligand, or was on Mo or a silicide. That check is of clean faces. Among spectators only two values were checked, water's binding among O on Ru and CO's barrier to burning among O on Rh (with 0.44 of a layer, against the measured 0.5), and the mean absolute error was 0.18 eV (20% of the mean size) in rev-vdW-DF2, 0.33 (37%) in r²SCAN+rVV10, 0.18 (21%) in optB88-vdW and 0.27 (30%) in RPBE. These are too few for a pass."], "members": [{"member": "none", "note": "On the lowest proposed path DFT couldn't converge this step's saddle, so the barrier is only an estimate, which may be too high or too low.", "rev-vdW-DF2": -5.04, "r²SCAN+rVV10": -5.59, "optB88-vdW": -4.75, "RPBE": -2.21}, {"member": "(Cp)*, 2 in the cell, or 1.1 a nm² (Cp is cyclopentadienyl, C5H5)", "note": "The Mo–C distance is already 2.92 Å in the minimum before this saddle, which is past what counts as a bond. Its own record lists doubts.", "rev-vdW-DF2": -5.04, "r²SCAN+rVV10": -5.58, "optB88-vdW": -4.79, "RPBE": -2.13}, {"member": "(Cp)*, 3 in the cell, or 1.7 a nm² (Cp is cyclopentadienyl, C5H5)", "note": "On the lowest proposed path DFT found no saddle, and its start relaxed straight to the products. Its own record lists doubts.", "rev-vdW-DF2": -5.01, "r²SCAN+rVV10": -5.66, "optB88-vdW": -4.81, "RPBE": -1.65}, {"member": "CH2CHCH2*, 3 in the cell, or 1.7 a nm²", "note": "Its own record lists doubts.", "rev-vdW-DF2": -4.55, "r²SCAN+rVV10": -5.02, "optB88-vdW": -4.39, "RPBE": -1.67}, {"member": "CH2CHCH2*, 5 in the cell, or 2.9 a nm²", "note": "On the lowest proposed path DFT found no saddle, and its start relaxed straight to the products. Its own record lists doubts. ", "rev-vdW-DF2": -2.63, "optB88-vdW": -2.55, "RPBE": 0.85}, {"member": "H*, 8 in the cell, or 4.6 a nm²", "note": "On the lowest proposed path DFT couldn't converge this step's saddle, so the barrier is only an estimate, which may be too high or too low. Its own record lists doubts.", "rev-vdW-DF2": -4.98, "r²SCAN+rVV10": -5.58, "optB88-vdW": -4.68, "RPBE": -2.12}, {"member": "NH*, 8 in the cell, or 4.6 a nm²", "note": "Its own record lists doubts.", "rev-vdW-DF2": -4.3, "r²SCAN+rVV10": -4.71, "optB88-vdW": -4.04, "RPBE": -1.35}, {"member": "O*, 8 in the cell, or 4.6 a nm²", "note": "Its own record lists doubts.", "rev-vdW-DF2": -4.32, "r²SCAN+rVV10": -4.88, "optB88-vdW": -4.04, "RPBE": -1.34}, {"member": "CO*, 16 in the cell, or 9.1 a nm²", "note": "Its own record lists doubts.", "rev-vdW-DF2": -1.85, "r²SCAN+rVV10": -2.3, "optB88-vdW": -1.69, "RPBE": 2.31}, {"member": "NH*, 16 in the cell, or 9.1 a nm²", "note": "On the lowest proposed path DFT found no saddle, and its start relaxed straight to the products. Its own record lists doubts. ", "rev-vdW-DF2": -2.77, "r²SCAN+rVV10": -3.37, "optB88-vdW": -2.34, "RPBE": 0.96}, {"member": "H*, 20 in the cell, or 11.4 a nm²", "note": "The saddle's mode hardly changes the reacting Mo–C distance, so it's mainly another motion, such as a turn, a slide or an approach to the slab. Its own record lists doubts.", "r²SCAN+rVV10": -3.57, "optB88-vdW": -2.77, "RPBE": -0.24}, {"member": "O*, 20 in the cell, or 11.4 a nm²", "note": "The Mo–C distance is already 2.93 Å in the minimum before this saddle, which is past what counts as a bond. Its own record lists doubts. ", "rev-vdW-DF2": -1.26, "r²SCAN+rVV10": -1.8, "optB88-vdW": -1.1, "RPBE": 2.3}]}]}